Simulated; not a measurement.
{"formula": "K6MgTe4", "space_group": "P6_3mc", "property": "relaxed structure and formation energy", "method": {"name": "r²SCAN+rVV10", "program": "dft"}, "notes": ["A learned potential took the relaxation's first steps, and DFT finished it. No distortion of lower symmetry was looked for, except any that an order of spins or orbitals brings, so the crystal may be unstable against one.", "The values with spin–orbit coupling rest on a further run, with no atom moved. All the others leave it out.", "The hull is built from a list of measured and predicted phases of these elements, in the same method. Most of those were relaxed by a learned potential and then loosely by DFT, which in a few left the potential's cell as it was.", "A label such as K1 counts that element's sites, in the structure's order.", "The formation energy is relative to bcc K, hcp Mg and trigonal Te.", "Our list of phases has no other structure of this formula, so none was compared.", "The gap in r²SCAN+rVV10 is typically 20 to 30% too narrow, by our tests.", "With spin–orbit coupling a gap in r²SCAN+rVV10 is usually too narrow, so it needn't be nearer the real one than the gap without."], "structure": {"cell": {"a": 11.007, "c": 8.252}, "sites": [["K", "6c", 0.1485, 0.8515, 0], ["K", "6c", 0.476, 0.524, 0.3123], ["Mg", "2b", "1/3", "2/3", 0.6923], ["Te", "2b", "1/3", "2/3", 0.0343], ["Te", "6c", 0.1923, 0.8077, 0.5897]], "relaxed_in": "r²SCAN+rVV10", "before_relaxation": {"source": "a calculated one from the Alexandria database", "space_group": "P6_3mc", "cell": {"a": 11.126, "c": 8.43}, "sites": [["K", "6c", 0.1485, 0.8515, 0], ["K", "6c", 0.4745, 0.5255, 0.317], ["Mg", "2b", "1/3", "2/3", 0.6955], ["Te", "2b", "1/3", "2/3", 0.0354], ["Te", "6c", 0.1922, 0.8078, 0.5959]]}}, "values": {"formation_energy_eV_per_atom": -1.244, "energy_above_hull_meV_per_atom": 0, "cohesive_energy_eV_per_atom": 2.82, "band_gap_eV": 2.29, "gap_is_direct": true, "least_direct_gap_eV": 2.29, "density_g_per_cm3": 2.95, "volume_Å3_per_atom": 39.35, "magnetic_order": "none", "formation_energy_with_spin_orbit_eV_per_atom": -1.238, "band_gap_with_spin_orbit_eV": 2.13, "least_direct_gap_with_spin_orbit_eV": 2.13, "dimensions_of_bonding": 3, "is_polar": true, "nearest_neighbours_Å": {"Mg–Te": 2.82, "K–Te": 3.41}, "neighbours": {"K1": "4 Te (2 at 3.41, 1 at 3.49 and 1 at 3.54 Å) [KTe₄, with angles of 81, 106 and 137°]", "K2": "6 Te at 3.54 to 4.07 Å, 1 Mg at 3.77 Å and 2 K at 3.90 Å [KTe₆ octahedron, uneven bonds, angles 71 to 99°]", "Mg": "4 Te at 2.82 Å [MgTe₄ tetrahedron]", "Te1": "1 Mg at 2.82 Å and 9 K (3 at 3.54, 3 at 3.56 and 3 at 4.07 Å)", "Te2": "1 Mg at 2.82 Å and 7 K at 3.41 to 3.75 Å"}, "lowest_mixture_of_other_formulas": [{"formula": "K2Te", "space_group": "Fm-3m", "share_of_atoms": 0.545, "formation_energy_eV_per_atom": -1.205, "structure_is_from": "the Materials Project"}, {"formula": "K2MgTe2", "space_group": "Ibam", "share_of_atoms": 0.455, "formation_energy_eV_per_atom": -1.231, "structure_is_by_analogy": true}], "energy_above_that_mixture_meV_per_atom": -27}, "notes_on_the_results": {"notes": ["The relaxed crystal is itself among the listed phases, one from Alexandria.", "No moments survive from a start with parallel spins.", "The band gap is direct, at Γ."], "on_the_method": {"known_error": "On compounds with a large volume per atom in our tests, it missed measured formation enthalpies by 0.06 eV per atom and volumes by 1.7% on average. Its competing phases and elements may have used any of our builds. Put on one zero, their energies agreed within 0.13 meV per atom in nine of ten, but about one magnetic run in fifty ended in another state."}}, "run_times": {"relaxation_and_ground_state": ["The learned potential PET-MAD, first guess at the structure, which DFT may not use (22 atoms): 14 s on 4 vCPUs (Intel Xeon).", "r²SCAN+rVV10 single point, 2 runs (22 atoms, 12 k-points): 18 s and 27 s (spin-polarised) on 4 vCPUs.", "r²SCAN+rVV10 relaxation (22 atoms, 12 k-points, 6 steps): 38 s on 4 vCPUs (AMD EPYC).", "r²SCAN+rVV10 relaxation (22 atoms, 80 k-points, 2 steps): 4 s on one H100 GPU.", "r²SCAN+rVV10 single point with band energies (22 atoms, 12 k-points, bands at 28 k-points): 3 s on one H100 GPU.", "r²SCAN+rVV10 single point with band energies (22 atoms, 12 k-points, bands at 3 k-points): 21 s on 4 vCPUs (Intel Xeon 6975P-C).", "r²SCAN+rVV10+SOC single point with band energies, 2 runs (22 atoms, 12 k-points): 33 s (with a search for the band edges over many further k-points) and 41 s (bands at 9 k-points) on 16 vCPUs.", "Together these used 28 vCPU-minutes and 7 s of an H100."]}}